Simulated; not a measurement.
{"material": "Cd on AlGaN₂(0001)", "family": "contacts to nitride semiconductors", "design": {"semiconductor": "AlGaN2", "face": "(0001)", "contact": "Cd"}, "name": "Cd on AlGaN₂(0001)", "semiconductor": "AlGaN2", "semiconductor_face": "(0001)", "contact": "Cd", "contact_structure": "hcp", "contact_space_group": "P6_3/mmc", "spin": "none, so any magnetic order is left out", "terminating_element": null, "segregated_element": null, "method": "Periodic cells of alternating semiconductor and contact, each with two interfaces and its own orientation of the contact, which takes the strain. The learned potential PET-MAD chose each cell's endings and arrangement. Our DFT code then relaxed all but the semiconductor's middle in r²SCAN (PAW, 480 eV). A barrier joins r²SCAN's Fermi level to the bulk's HSE06 band edges through the electrostatic potential in that middle, with spin–orbit coupling in the valence edge. It is the named face's, and the interface energy is the mean of that face's and the opposite one's. The interface energy is against the bulk semiconductor and the strained contact, whose strain energy is the learned potential's, at the chemical potentials given, which are in the middle of any range that is left free, and against the pure element for any added atoms. That with no reservoir has each cell at the potentials that favour it least, of those that the two crystals allow with the difference between the two mixed elements held as given. A relaxation has settled once its forces are under 0.12 eV/Å and the next step promises under 0.03 eV, or once they are under 0.35 eV/Å and two steps have gained under 0.03 eV.", "check_against_measurements": {"summary": "This method failed its comparison with measurements on such contacts. Against published electron barriers of 13 contacts on GaN and AlN, it was 1.16 eV off (root mean square), though studies of n-type and p-type layers differ by more than that among themselves. Within one study, the difference between two contacts was 1.00 eV off, which is worse than the 0.42 eV of predicting none. AlGaN₂, BN, most compounds and interface energies are unchecked. That comparison came before the search was made to favour stoichiometric faces, and a rerun of most of its cases was still worse than predicting none. The calculated gaps of GaN and AlN are 3.15 and 5.61 eV, against a measured 3.43 (Liu et al., MRS Proceedings) and 6.02 (Physical Review B 82, 075208, 2010). So these values are this method's, and aren't known to be a real contact's.", "properties": {}}, "notes": ["across this face the ordered alloy is a stack of pure planes, and each face is tried with only three of its four endings, so which parent compound's layer the contact meets, and a surplus of up to a plane, needn't be a preference", "on this polar face the barrier is rough, as the potential's slope in the semiconductor's middle is followed in a straight line to the face", "every interface is clean and at 0 K; the search lets the outer 3 to 4 Å of each crystal mix, which for a reactive metal can take up most or all of the contact, as that may be only 11 Å thick", "the search is short and can miss the lowest arrangement, and the barriers have no image lowering or band bending", "the k-mesh is shifted to leave out the zone's centre, so states at a band's very edge aren't sampled; a negative barrier means that the Fermi level lies in the band, and its size is rough", "VASP supplied the band edges' small steps from the k-mesh to the true extrema, and the spin–orbit shift", "the two mixed elements' chemical potentials differ as the energies of formation of AlN and GaN do, or as nearly as the contact allows", "in choosing the cells, any more or less N than a stoichiometric face has was priced at whichever end of the semiconductor's range of chemical potentials favours it least", "AlGaN₂ is an ordered crystal, which stands for the alloy with equal parts", "the search could add or remove outer atoms, so the element that meets the contact needn't be the one that usually ends this face"], "caution": "Some of these results are doubtful; see the notes after them.", "electron_barrier_eV": 1.4, "hole_barrier_eV": 2.78, "hse06_band_gap_eV": 4.18, "interface_energy_J_per_m2": 1.16, "interface_energy_with_no_reservoir_J_per_m2": 1.16, "values_are": "means over the cells", "cells_without_a_result": 0, "barrier_standard_error_eV": 0.14, "barrier_standard_error_is": "from the 0.27 eV by which such a contact's cells usually scatter", "chemical_potentials_against_the_elements_eV": {"Al": -2.6, "Ga": -0.65, "N": -0.65, "Cd": 0.0}, "cells": [{"contact_face": "(10-10)", "contact_strains_percent": [6.1, -5.7], "area_angstrom2": 34.3, "formula": "Al16Cd20Ga20N36", "electron_barrier_eV": 1.56, "hole_barrier_eV": 2.62, "interface_energy_J_per_m2": 1.22, "rough_electron_barrier_at_the_opposite_face_eV": 2.56, "k_mesh": [6, 6, 1], "largest_force_eV_per_angstrom": 0.102, "relaxation_settled": true, "thickest_mixed_layer_angstrom": 0.0, "contact_atoms": 20, "contact_atoms_over_3.6_angstrom_from_the_semiconductors": 12, "structure_from_the_learned_potential": {"lattice_angstrom": [[6.291, 0.0, 0.0], [-3.145, 5.448, 0.0], [-0.059, -3.437, 35.585]], "species": ["Cd", "Cd", "Cd", "Cd", "Cd", "Cd", "N", "N", "N", "N", "Ga", "Ga", "Ga", "Ga", "N", "N", "N", "N", "Al", "Al", "Al", "Al", "N", "N", "N", "N", "Ga", "Ga", "Ga", "Ga", "N", "N", "N", "N", "Al", "Al", "Al", "Al", "N", "N", "N", "N", "Ga", "Ga", "Ga", "Ga", "N", "N", "N", "N", "Al", "Al", "Al", "Al", "N", "N", "N", "N", "Ga", "Ga", "Ga", "Ga", "N", "N", "N", "N", "Al", "Al", "Al", "Al", "N", "N", "N", "N", "Ga", "Ga", "Ga", "Ga", "Cd", "Cd", "Cd", "Cd", "Cd", "Cd", "Cd", "Cd", "Cd", "Cd", "Cd", "Cd", "Cd", "Cd"], "cartesian_positions_angstrom": [[-0.01, 1.806, -15.06], [3.135, 1.806, -15.06], [-0.006, 5.443, -12.682], [3.14, 5.443, -12.682], [1.567, 2.718, -12.684], [-1.578, 2.718, -12.684], [4.717, 2.723, -10.491], [1.572, 2.724, -10.492], [3.144, -0.0, -10.491], [6.289, -0.001, -10.49], [3.144, 1.816, -9.855], [-0.001, 1.816, -9.856], [-1.573, 4.54, -9.855], [1.572, 4.54, -9.855], [3.146, 1.816, -7.891], [-0.0, 1.816, -7.892], [1.573, 4.54, -7.89], [-1.573, 4.539, -7.891], [4.718, 2.724, -7.321], [1.572, 2.724, -7.322], [3.145, -0.0, -7.322], [6.291, 0.0, -7.321], [-0.001, 0.0, -5.426], [-1.574, 2.724, -5.426], [3.144, 0.0, -5.426], [1.572, 2.725, -5.426], [1.572, 4.541, -4.763], [3.144, 1.816, -4.763], [-1.573, 4.541, -4.763], [-0.001, 1.817, -4.763], [1.573, 4.54, -2.798], [3.145, 1.816, -2.798], [-1.573, 4.54, -2.798], [0.0, 1.816, -2.798], [0.0, 0.0, -2.226], [-1.573, 2.724, -2.226], [3.145, 0.0, -2.226], [1.573, 2.724, -2.226], [0.0, 0.0, -0.334], [-1.573, 2.724, -0.334], [3.145, 0.0, -0.334], [1.573, 2.724, -0.334], [1.573, 4.54, 0.334], [3.145, 1.816, 0.334], [-1.573, 4.54, 0.334], [0.0, 1.816, 0.334], [1.573, 4.54, 2.3], [3.145, 1.816, 2.3], [-1.573, 4.54, 2.3], [0.0, 1.816, 2.3], [0.0, 0.0, 2.872], [-1.573, 2.724, 2.872], [3.145, 0.0, 2.872], [1.573, 2.724, 2.872], [-0.001, 0.001, 4.773], [-1.573, 2.724, 4.772], [3.145, 0.001, 4.773], [1.572, 2.724, 4.772], [1.572, 4.541, 5.423], [3.145, 1.817, 5.422], [-1.573, 4.541, 5.423], [-0.0, 1.817, 5.422], [0.001, 1.815, 7.399], [3.146, 1.815, 7.399], [1.573, 4.539, 7.4], [-1.572, 4.539, 7.4], [3.146, -0.001, 7.951], [0.001, -0.001, 7.951], [4.719, 2.723, 7.951], [1.573, 2.723, 7.951], [4.719, 2.722, 9.859], [1.573, 2.722, 9.859], [3.146, -0.002, 9.86], [0.001, -0.002, 9.859], [-1.573, 4.537, 10.539], [1.573, 4.537, 10.539], [-0.0, 1.813, 10.539], [3.145, 1.813, 10.539], [3.049, 3.834, 13.077], [-0.097, 3.834, 13.077], [1.478, 6.559, 13.075], [-1.668, 6.559, 13.075], [4.642, 2.91, 15.576], [1.497, 2.91, 15.576], [-0.077, 5.633, 15.573], [3.068, 5.633, 15.573], [3.08, 2.009, 18.066], [-0.065, 2.009, 18.066], [1.507, 4.733, 18.064], [-1.638, 4.733, 18.064], [4.648, 1.09, 20.526], [1.503, 1.09, 20.526]]}, "structure_relaxed_in_r2scan": {"lattice_angstrom": [[6.291, 0.0, 0.0], [-3.145, 5.448, 0.0], [-0.04, -3.499, 35.487]], "species": ["Cd", "Cd", "Cd", "Cd", "Cd", "Cd", "N", "N", "N", "N", "Ga", "Ga", "Ga", "Ga", "N", "N", "N", "N", "Al", "Al", "Al", "Al", "N", "N", "N", "N", "Ga", "Ga", "Ga", "Ga", "N", "N", "N", "N", "Al", "Al", "Al", "Al", "N", "N", "N", "N", "Ga", "Ga", "Ga", "Ga", "N", "N", "N", "N", "Al", "Al", "Al", "Al", "N", "N", "N", "N", "Ga", "Ga", "Ga", "Ga", "N", "N", "N", "N", "Al", "Al", "Al", "Al", "N", "N", "N", "N", "Ga", "Ga", "Ga", "Ga", "Cd", "Cd", "Cd", "Cd", "Cd", "Cd", "Cd", "Cd", "Cd", "Cd", "Cd", "Cd", "Cd", "Cd"], "cartesian_positions_angstrom": [[0.002, 1.811, -15.042], [3.147, 1.811, -15.042], [0.001, 5.445, -12.67], [3.147, 5.445, -12.67], [1.574, 2.721, -12.67], [-1.571, 2.721, -12.67], [4.716, 2.723, -10.482], [1.571, 2.723, -10.482], [3.143, -0.001, -10.482], [6.289, -0.001, -10.482], [3.144, 1.815, -9.854], [-0.002, 1.815, -9.854], [-1.574, 4.539, -9.854], [1.571, 4.539, -9.854], [3.145, 1.815, -7.884], [-0.001, 1.815, -7.884], [1.572, 4.539, -7.884], [-1.574, 4.539, -7.884], [4.717, 2.723, -7.317], [1.572, 2.723, -7.317], [3.144, -0.001, -7.317], [6.29, -0.001, -7.317], [-0.001, -0.001, -5.42], [-1.573, 2.723, -5.42], [3.145, -0.0, -5.421], [1.572, 2.724, -5.421], [1.572, 4.54, -4.762], [3.145, 1.815, -4.762], [-1.573, 4.54, -4.762], [-0.0, 1.816, -4.762], [1.573, 4.54, -2.798], [3.145, 1.816, -2.798], [-1.573, 4.54, -2.798], [0.0, 1.816, -2.798], [0.0, 0.0, -2.226], [-1.573, 2.724, -2.226], [3.145, 0.0, -2.226], [1.573, 2.724, -2.226], [0.0, 0.0, -0.334], [-1.573, 2.724, -0.334], [3.145, 0.0, -0.334], [1.573, 2.724, -0.334], [1.573, 4.54, 0.334], [3.145, 1.816, 0.334], [-1.573, 4.54, 0.334], [0.0, 1.816, 0.334], [1.573, 4.54, 2.3], [3.145, 1.816, 2.3], [-1.573, 4.54, 2.3], [0.0, 1.816, 2.3], [0.0, 0.0, 2.872], [-1.573, 2.724, 2.872], [3.145, 0.0, 2.872], [1.573, 2.724, 2.872], [0.006, -0.0, 4.772], [-1.567, 2.724, 4.772], [3.151, -0.0, 4.772], [1.578, 2.724, 4.772], [1.579, 4.54, 5.427], [3.152, 1.816, 5.426], [-1.567, 4.54, 5.427], [0.006, 1.816, 5.427], [0.014, 1.815, 7.398], [3.159, 1.815, 7.398], [1.587, 4.539, 7.398], [-1.559, 4.539, 7.398], [3.16, -0.002, 7.962], [0.015, -0.002, 7.962], [4.733, 2.722, 7.962], [1.588, 2.722, 7.962], [4.745, 2.718, 9.864], [1.6, 2.718, 9.864], [3.173, -0.006, 9.864], [0.027, -0.006, 9.864], [-1.543, 4.531, 10.559], [1.602, 4.531, 10.559], [0.03, 1.807, 10.56], [3.175, 1.807, 10.56], [2.931, 3.914, 13.037], [-0.215, 3.914, 13.037], [1.358, 6.638, 13.037], [-1.787, 6.638, 13.037], [4.588, 2.935, 15.548], [1.443, 2.935, 15.548], [-0.13, 5.658, 15.548], [3.015, 5.658, 15.548], [3.074, 1.973, 18.003], [-0.072, 1.973, 18.003], [1.501, 4.696, 18.004], [-1.644, 4.696, 18.004], [4.679, 1.038, 20.442], [1.533, 1.038, 20.442]]}}, {"contact_face": "(0001)", "contact_strains_percent": [6.1, 6.1], "area_angstrom2": 25.7, "formula": "Al12Cd18Ga15N27", "electron_barrier_eV": 1.28, "hole_barrier_eV": 2.9, "interface_energy_J_per_m2": 1.26, "rough_electron_barrier_at_the_opposite_face_eV": 2.5, "k_mesh": [6, 6, 1], "largest_force_eV_per_angstrom": 0.099, "relaxation_settled": true, "thickest_mixed_layer_angstrom": 0.0, "contact_atoms": 18, "contact_atoms_over_3.6_angstrom_from_the_semiconductors": 12, "structure_from_the_learned_potential": {"lattice_angstrom": [[0.0, 5.448, 0.0], [-4.718, -2.724, 0.0], [-0.09, -1.753, 38.024]], "species": ["Cd", "Cd", "Cd", "Cd", "Cd", "Cd", "N", "N", "N", "Ga", "Ga", "Ga", "N", "N", "N", "Al", "Al", "Al", "N", "N", "N", "Ga", "Ga", "Ga", "N", "N", "N", "Al", "Al", "Al", "N", "N", "N", "Ga", "Ga", "Ga", "N", "N", "N", "Al", "Al", "Al", "N", "N", "N", "Ga", "Ga", "Ga", "N", "N", "N", "Al", "Al", "Al", "N", "N", "N", "Ga", "Ga", "Ga", "Cd", "Cd", "Cd", "Cd", "Cd", "Cd", "Cd", "Cd", "Cd", "Cd", "Cd", "Cd"], "cartesian_positions_angstrom": [[-3.152, -1.818, -15.045], [-0.006, 3.63, -15.045], [-1.579, 0.906, -15.046], [-3.153, -0.004, -12.677], [-1.581, 2.72, -12.677], [-4.726, -2.728, -12.677], [-3.147, -0.001, -10.487], [-0.001, -0.001, -10.487], [-1.574, 2.723, -10.487], [-3.146, 1.815, -9.852], [-0.001, 1.815, -9.852], [-1.573, -0.909, -9.852], [-3.145, 1.815, -7.887], [0.0, 1.815, -7.887], [-1.573, -0.908, -7.887], [-3.146, -0.0, -7.317], [-1.572, 2.724, -7.317], [0.0, 5.447, -7.317], [-3.146, 0.0, -5.422], [-0.001, 0.001, -5.422], [-1.574, 2.724, -5.422], [-4.719, -0.907, -4.761], [-1.573, 4.54, -4.761], [-3.147, 1.816, -4.761], [-4.718, -0.908, -2.798], [-1.573, 4.54, -2.798], [-3.145, 1.816, -2.798], [-3.145, 0.0, -2.226], [0.0, 0.0, -2.226], [-1.573, 2.724, -2.226], [-3.145, 0.0, -0.334], [0.0, 0.0, -0.334], [-1.573, 2.724, -0.334], [-4.718, -0.908, 0.334], [-1.573, 4.54, 0.334], [-3.145, 1.816, 0.334], [-4.718, -0.908, 2.3], [-1.573, 4.54, 2.3], [-3.145, 1.816, 2.3], [-3.145, 0.0, 2.872], [0.0, 0.0, 2.872], [-1.573, 2.724, 2.872], [-3.148, 0.001, 4.773], [-0.001, 0.001, 4.773], [-1.575, 2.725, 4.773], [-4.72, -0.907, 5.423], [-1.574, 4.542, 5.421], [-3.146, 1.817, 5.423], [-4.717, -0.907, 7.402], [-3.145, 1.817, 7.402], [-1.572, -0.907, 7.401], [-1.572, 2.725, 7.951], [-3.145, 0.001, 7.951], [-4.717, -2.723, 7.951], [-1.573, 2.725, 9.861], [-3.145, 0.001, 9.86], [-4.718, -2.723, 9.861], [-1.573, -0.908, 10.536], [-3.146, 1.816, 10.539], [-0.001, 1.817, 10.539], [-3.212, -1.756, 13.065], [-1.639, 0.968, 13.065], [-0.066, 3.692, 13.065], [-1.662, -0.838, 15.556], [-3.235, 1.886, 15.558], [-0.09, 1.886, 15.558], [-0.09, 0.066, 18.047], [-1.662, 2.792, 18.047], [-3.234, 0.067, 18.047], [-3.239, -1.754, 20.525], [-0.093, 3.694, 20.525], [-1.666, 0.971, 20.525]]}, "structure_relaxed_in_r2scan": {"lattice_angstrom": [[0.0, 5.448, 0.0], [-4.718, -2.724, 0.0], [-0.031, -1.771, 37.962]], "species": ["Cd", "Cd", "Cd", "Cd", "Cd", "Cd", "N", "N", "N", "Ga", "Ga", "Ga", "N", "N", "N", "Al", "Al", "Al", "N", "N", "N", "Ga", "Ga", "Ga", "N", "N", "N", "Al", "Al", "Al", "N", "N", "N", "Ga", "Ga", "Ga", "N", "N", "N", "Al", "Al", "Al", "N", "N", "N", "Ga", "Ga", "Ga", "N", "N", "N", "Al", "Al", "Al", "N", "N", "N", "Ga", "Ga", "Ga", "Cd", "Cd", "Cd", "Cd", "Cd", "Cd", "Cd", "Cd", "Cd", "Cd", "Cd", "Cd"], "cartesian_positions_angstrom": [[-3.15, -1.814, -15.032], [-0.004, 3.634, -15.032], [-1.577, 0.91, -15.032], [-3.151, 0.002, -12.668], [-1.578, 2.726, -12.668], [-4.723, -2.722, -12.668], [-3.144, -0.001, -10.479], [0.001, -0.001, -10.479], [-1.572, 2.723, -10.479], [-3.144, 1.815, -9.853], [0.001, 1.815, -9.853], [-1.571, -0.909, -9.853], [-3.144, 1.815, -7.882], [0.0, 1.815, -7.882], [-1.572, -0.908, -7.882], [-3.145, -0.001, -7.317], [-1.572, 2.724, -7.317], [0.001, 5.447, -7.317], [-3.145, -0.0, -5.42], [0.0, -0.0, -5.42], [-1.572, 2.724, -5.42], [-4.718, -0.908, -4.763], [-1.572, 4.54, -4.763], [-3.145, 1.816, -4.763], [-4.718, -0.908, -2.798], [-1.573, 4.54, -2.798], [-3.145, 1.816, -2.798], [-3.145, 0.0, -2.226], [0.0, 0.0, -2.226], [-1.573, 2.724, -2.226], [-3.145, 0.0, -0.334], [0.0, 0.0, -0.334], [-1.573, 2.724, -0.334], [-4.718, -0.908, 0.334], [-1.573, 4.54, 0.334], [-3.145, 1.816, 0.334], [-4.718, -0.908, 2.3], [-1.573, 4.54, 2.3], [-3.145, 1.816, 2.3], [-3.145, 0.0, 2.872], [0.0, 0.0, 2.872], [-1.573, 2.724, 2.872], [-3.147, -0.003, 4.773], [-0.002, -0.003, 4.773], [-1.574, 2.721, 4.773], [-4.72, -0.911, 5.426], [-1.575, 4.537, 5.426], [-3.148, 1.813, 5.426], [-4.722, -0.915, 7.398], [-3.15, 1.809, 7.398], [-1.577, -0.915, 7.398], [-1.577, 2.716, 7.96], [-3.15, -0.008, 7.96], [-4.722, -2.732, 7.96], [-1.575, 2.709, 9.863], [-3.148, -0.015, 9.863], [-4.72, -2.739, 9.863], [-1.573, -0.925, 10.558], [-3.146, 1.799, 10.558], [-0.0, 1.799, 10.558], [-3.261, -1.688, 13.042], [-1.688, 1.036, 13.042], [-0.116, 3.76, 13.042], [-1.641, -0.809, 15.536], [-3.213, 1.915, 15.536], [-0.068, 1.915, 15.536], [-0.042, 0.066, 18.028], [-1.615, 2.79, 18.028], [-3.188, 0.066, 18.028], [-3.199, -1.756, 20.496], [-0.053, 3.692, 20.496], [-1.626, 0.968, 20.496]]}}, {"contact_face": "(0001)", "contact_strains_percent": [6.1, 6.1], "area_angstrom2": 60.0, "formula": "Al28Cd42Ga35N63", "electron_barrier_eV": 1.39, "hole_barrier_eV": 2.79, "interface_energy_J_per_m2": 1.27, "rough_electron_barrier_at_the_opposite_face_eV": 2.45, "k_mesh": [4, 4, 1], "largest_force_eV_per_angstrom": 0.113, "relaxation_settled": true, "thickest_mixed_layer_angstrom": 0.0, "contact_atoms": 42, "contact_atoms_over_3.6_angstrom_from_the_semiconductors": 28, "structure_from_the_learned_potential": {"lattice_angstrom": [[-1.573, 8.172, 0.0], [-6.291, -5.448, 0.0], [1.151, 5.49, 38.266]], "species": ["Cd", "Cd", "Cd", "Cd", "Cd", "Cd", "Cd", "Cd", "Cd", "Cd", "Cd", "Cd", "Cd", "Cd", "N", "N", "N", "N", "N", "N", "N", "Ga", "Ga", "Ga", "Ga", "Ga", "Ga", "Ga", "N", "N", "N", "N", "N", "N", "N", "Al", "Al", "Al", "Al", "Al", "Al", "Al", "N", "N", "N", "N", "N", "N", "N", "Ga", "Ga", "Ga", "Ga", "Ga", "Ga", "Ga", "N", "N", "N", "N", "N", "N", "N", "Al", "Al", "Al", "Al", "Al", "Al", "Al", "N", "N", "N", "N", "N", "N", "N", "Ga", "Ga", "Ga", "Ga", "Ga", "Ga", "Ga", "N", "N", "N", "N", "N", "N", "N", "Al", "Al", "Al", "Al", "Al", "Al", "Al", "N", "N", "N", "N", "N", "N", "N", "Ga", "Ga", "Ga", "Ga", "Ga", "Ga", "Ga", "N", "N", "N", "N", "N", "N", "N", "Al", "Al", "Al", "Al", "Al", "Al", "Al", "N", "N", "N", "N", "N", "N", "N", "Ga", "Ga", "Ga", "Ga", "Ga", "Ga", "Ga", "Cd", "Cd", "Cd", "Cd", "Cd", "Cd", "Cd", "Cd", "Cd", "Cd", "Cd", "Cd", "Cd", "Cd", "Cd", "Cd", "Cd", "Cd", "Cd", "Cd", "Cd", "Cd", "Cd", "Cd", "Cd", "Cd", "Cd", "Cd"], "cartesian_positions_angstrom": [[-3.159, -1.855, -15.122], [-4.708, 0.932, -15.113], [-1.541, 6.344, -15.085], [-6.356, 3.58, -15.094], [-3.111, 3.678, -15.054], [-1.64, 0.935, -15.042], [-6.263, -1.861, -15.027], [-3.164, 5.444, -12.687], [-4.744, 2.733, -12.687], [-3.145, -0.003, -12.688], [-1.588, 8.142, -12.678], [-6.276, -0.006, -12.678], [-4.72, -2.723, -12.678], [-1.581, 2.723, -12.659], [-3.146, 5.448, -10.493], [-3.149, -0.003, -10.493], [-0.002, -0.0, -10.487], [-4.719, 2.722, -10.491], [-4.718, -2.728, -10.487], [-6.292, -0.001, -10.486], [-1.574, 2.723, -10.477], [-1.575, -0.908, -9.854], [-4.717, 4.538, -9.854], [-6.29, -3.634, -9.851], [-6.291, 1.816, -9.853], [-4.719, -0.91, -9.853], [-1.574, 4.542, -9.852], [-3.149, 1.813, -9.853], [-1.574, -0.908, -7.889], [-4.718, -0.91, -7.889], [-6.292, -3.634, -7.887], [-1.573, 4.54, -7.889], [-4.717, 4.54, -7.889], [-6.29, 1.814, -7.888], [-3.146, 1.814, -7.889], [-1.574, 2.724, -7.321], [-6.291, -0.001, -7.32], [0.0, -0.002, -7.321], [-4.719, -2.726, -7.32], [-3.145, 5.448, -7.32], [-3.146, -0.001, -7.32], [-4.718, 2.724, -7.32], [-4.718, -2.724, -5.425], [-6.292, 0.0, -5.424], [-3.146, -0.0, -5.424], [-4.72, 2.724, -5.425], [-0.002, 0.0, -5.425], [-1.574, 2.723, -5.424], [-3.147, 5.448, -5.424], [-6.291, -3.632, -4.761], [-1.574, 4.54, -4.761], [-4.719, -0.908, -4.761], [-6.292, 1.816, -4.761], [-1.573, -0.908, -4.76], [-3.146, 1.816, -4.761], [-4.719, 4.54, -4.761], [-6.291, -3.632, -2.798], [-1.573, 4.54, -2.798], [-4.718, -0.908, -2.798], [-6.291, 1.816, -2.798], [-1.573, -0.908, -2.798], [-3.145, 1.816, -2.798], [-4.718, 4.54, -2.798], [-4.718, -2.724, -2.226], [-6.291, 0.0, -2.226], [-3.145, 0.0, -2.226], [-4.718, 2.724, -2.226], [0.0, 0.0, -2.226], [-1.573, 2.724, -2.226], [-3.145, 5.448, -2.226], [-4.718, -2.724, -0.334], [-6.291, 0.0, -0.334], [-3.145, 0.0, -0.334], [-4.718, 2.724, -0.334], [0.0, 0.0, -0.334], [-1.573, 2.724, -0.334], [-3.145, 5.448, -0.334], [-6.291, -3.632, 0.334], [-1.573, 4.54, 0.334], [-4.718, -0.908, 0.334], [-6.291, 1.816, 0.334], [-1.573, -0.908, 0.334], [-3.145, 1.816, 0.334], [-4.718, 4.54, 0.334], [-6.291, -3.632, 2.3], [-1.573, 4.54, 2.3], [-4.718, -0.908, 2.3], [-6.291, 1.816, 2.3], [-1.573, -0.908, 2.3], [-3.145, 1.816, 2.3], [-4.718, 4.54, 2.3], [-4.718, -2.724, 2.872], [-6.291, 0.0, 2.872], [-3.145, 0.0, 2.872], [-4.718, 2.724, 2.872], [0.0, 0.0, 2.872], [-1.573, 2.724, 2.872], [-3.145, 5.448, 2.872], [-4.719, -2.722, 4.774], [-6.292, 0.002, 4.774], [-3.146, 0.002, 4.774], [-4.718, 2.726, 4.774], [-0.001, 0.001, 4.774], [-1.575, 2.725, 4.774], [-3.146, 5.449, 4.774], [-6.291, -3.63, 5.422], [-1.573, 4.541, 5.423], [-4.719, -0.905, 5.423], [-6.291, 1.818, 5.424], [-1.573, -0.906, 5.423], [-3.146, 1.818, 5.425], [-4.718, 4.542, 5.423], [-6.291, -3.631, 7.397], [-4.718, -0.905, 7.4], [-1.573, -0.904, 7.401], [-1.572, 4.541, 7.4], [-6.289, 1.819, 7.402], [-4.716, 4.541, 7.4], [-3.144, 1.818, 7.407], [-4.717, 2.728, 7.953], [-3.144, 5.452, 7.95], [-3.146, 0.0, 7.954], [-1.57, 2.726, 7.953], [-4.718, -2.722, 7.95], [-6.29, -5.445, 7.952], [-6.291, 0.004, 7.953], [-4.719, -2.719, 9.856], [-3.141, 5.453, 9.858], [-6.291, -5.445, 9.86], [-6.296, 0.009, 9.863], [-1.571, 2.721, 9.868], [-3.151, -0.003, 9.874], [-4.715, 2.734, 9.874], [-3.143, 1.817, 10.541], [-4.72, 4.556, 10.539], [-1.573, 4.548, 10.536], [-6.3, 1.819, 10.542], [-1.565, -0.909, 10.539], [-4.727, -0.91, 10.541], [-6.285, -3.63, 10.543], [-4.94, 2.127, 13.098], [-2.356, 0.368, 13.099], [-1.567, 6.561, 13.085], [-4.495, 5.404, 13.152], [-2.066, 3.513, 13.13], [-5.372, -0.93, 13.194], [-5.788, -3.956, 13.2], [-3.124, 2.023, 15.58], [-5.584, 3.927, 15.608], [-3.527, -1.082, 15.632], [-6.06, 0.794, 15.621], [-2.689, 5.159, 15.65], [-6.516, -2.27, 15.662], [-0.632, 0.067, 15.65], [-3.797, 3.708, 18.09], [-7.172, -0.601, 18.135], [-1.78, -1.36, 18.157], [-4.214, 0.584, 18.098], [-6.704, 2.51, 18.068], [-1.33, 1.752, 18.129], [-4.697, -2.506, 18.11], [-3.12, 2.091, 20.598], [-6.513, -2.313, 20.654], [-2.651, 5.12, 20.631], [-3.579, -1.075, 20.67], [-5.965, 0.846, 20.521], [-0.622, -0.01, 20.57], [-5.648, 3.978, 20.496]]}, "structure_relaxed_in_r2scan": {"lattice_angstrom": [[-1.573, 8.172, 0.0], [-6.291, -5.448, 0.0], [1.206, 5.964, 38.151]], "species": ["Cd", "Cd", "Cd", "Cd", "Cd", "Cd", "Cd", "Cd", "Cd", "Cd", "Cd", "Cd", "Cd", "Cd", "N", "N", "N", "N", "N", "N", "N", "Ga", "Ga", "Ga", "Ga", "Ga", "Ga", "Ga", "N", "N", "N", "N", "N", "N", "N", "Al", "Al", "Al", "Al", "Al", "Al", "Al", "N", "N", "N", "N", "N", "N", "N", "Ga", "Ga", "Ga", "Ga", "Ga", "Ga", "Ga", "N", "N", "N", "N", "N", "N", "N", "Al", "Al", "Al", "Al", "Al", "Al", "Al", "N", "N", "N", "N", "N", "N", "N", "Ga", "Ga", "Ga", "Ga", "Ga", "Ga", "Ga", "N", "N", "N", "N", "N", "N", "N", "Al", "Al", "Al", "Al", "Al", "Al", "Al", "N", "N", "N", "N", "N", "N", "N", "Ga", "Ga", "Ga", "Ga", "Ga", "Ga", "Ga", "N", "N", "N", "N", "N", "N", "N", "Al", "Al", "Al", "Al", "Al", "Al", "Al", "N", "N", "N", "N", "N", "N", "N", "Ga", "Ga", "Ga", "Ga", "Ga", "Ga", "Ga", "Cd", "Cd", "Cd", "Cd", "Cd", "Cd", "Cd", "Cd", "Cd", "Cd", "Cd", "Cd", "Cd", "Cd", "Cd", "Cd", "Cd", "Cd", "Cd", "Cd", "Cd", "Cd", "Cd", "Cd", "Cd", "Cd", "Cd", "Cd"], "cartesian_positions_angstrom": [[-3.122, -1.878, -15.082], [-4.668, 0.925, -15.107], [-1.591, 6.388, -15.088], [-6.358, 3.562, -15.039], [-3.134, 3.696, -15.054], [-1.622, 1.034, -15.049], [-6.19, -1.794, -15.006], [-3.13, 5.454, -12.675], [-4.704, 2.727, -12.683], [-3.148, -0.011, -12.688], [-1.584, 8.176, -12.67], [-6.29, 0.016, -12.675], [-4.712, -2.743, -12.662], [-1.588, 2.74, -12.658], [-3.142, 5.45, -10.481], [-3.146, -0.002, -10.491], [-0.003, 0.002, -10.481], [-4.715, 2.725, -10.488], [-4.716, -2.727, -10.477], [-6.288, 0.004, -10.484], [-1.57, 2.727, -10.475], [-1.575, -0.908, -9.856], [-4.713, 4.539, -9.856], [-6.29, -3.632, -9.852], [-6.29, 1.82, -9.858], [-4.717, -0.908, -9.857], [-1.571, 4.544, -9.853], [-3.145, 1.814, -9.858], [-1.574, -0.907, -7.885], [-4.718, -0.908, -7.886], [-6.29, -3.632, -7.882], [-1.572, 4.542, -7.883], [-4.717, 4.54, -7.885], [-6.29, 1.818, -7.886], [-3.145, 1.815, -7.887], [-1.573, 2.724, -7.319], [-6.29, 0.001, -7.319], [-0.0, 0.0, -7.318], [-4.717, -2.724, -7.319], [-3.145, 5.449, -7.318], [-3.146, 0.0, -7.318], [-4.717, 2.724, -7.319], [-4.718, -2.724, -5.422], [-6.29, 0.0, -5.422], [-3.145, 0.0, -5.421], [-4.718, 2.724, -5.422], [0.0, -0.0, -5.421], [-1.573, 2.724, -5.422], [-3.145, 5.448, -5.421], [-6.291, -3.632, -4.763], [-1.572, 4.54, -4.763], [-4.718, -0.908, -4.763], [-6.29, 1.816, -4.763], [-1.573, -0.908, -4.763], [-3.145, 1.816, -4.763], [-4.718, 4.54, -4.763], [-6.291, -3.632, -2.798], [-1.573, 4.54, -2.798], [-4.718, -0.908, -2.798], [-6.291, 1.816, -2.798], [-1.573, -0.908, -2.798], [-3.145, 1.816, -2.798], [-4.718, 4.54, -2.798], [-4.718, -2.724, -2.226], [-6.291, 0.0, -2.226], [-3.145, 0.0, -2.226], [-4.718, 2.724, -2.226], [0.0, 0.0, -2.226], [-1.573, 2.724, -2.226], [-3.145, 5.448, -2.226], [-4.718, -2.724, -0.334], [-6.291, 0.0, -0.334], [-3.145, 0.0, -0.334], [-4.718, 2.724, -0.334], [0.0, 0.0, -0.334], [-1.573, 2.724, -0.334], [-3.145, 5.448, -0.334], [-6.291, -3.632, 0.334], [-1.573, 4.54, 0.334], [-4.718, -0.908, 0.334], [-6.291, 1.816, 0.334], [-1.573, -0.908, 0.334], [-3.145, 1.816, 0.334], [-4.718, 4.54, 0.334], [-6.291, -3.632, 2.3], [-1.573, 4.54, 2.3], [-4.718, -0.908, 2.3], [-6.291, 1.816, 2.3], [-1.573, -0.908, 2.3], [-3.145, 1.816, 2.3], [-4.718, 4.54, 2.3], [-4.718, -2.724, 2.872], [-6.291, 0.0, 2.872], [-3.145, 0.0, 2.872], [-4.718, 2.724, 2.872], [0.0, 0.0, 2.872], [-1.573, 2.724, 2.872], [-3.145, 5.448, 2.872], [-4.72, -2.729, 4.77], [-6.293, -0.005, 4.772], [-3.148, -0.004, 4.773], [-4.719, 2.718, 4.773], [-0.001, -0.005, 4.771], [-1.576, 2.718, 4.772], [-3.147, 5.442, 4.772], [-6.293, -3.637, 5.424], [-1.574, 4.533, 5.425], [-4.721, -0.914, 5.425], [-6.292, 1.811, 5.426], [-1.575, -0.914, 5.423], [-3.147, 1.811, 5.43], [-4.72, 4.534, 5.425], [-6.295, -3.643, 7.392], [-4.725, -0.92, 7.395], [-1.579, -0.919, 7.392], [-1.576, 4.526, 7.396], [-6.294, 1.807, 7.398], [-4.722, 4.529, 7.395], [-3.15, 1.804, 7.409], [-4.724, 2.717, 7.965], [-3.148, 5.436, 7.957], [-3.153, -0.019, 7.96], [-1.571, 2.711, 7.965], [-4.723, -2.737, 7.962], [-6.298, -5.458, 7.955], [-6.297, -0.011, 7.959], [-4.724, -2.739, 9.858], [-3.141, 5.435, 9.852], [-6.305, -5.463, 9.848], [-6.307, -0.01, 9.859], [-1.565, 2.698, 9.875], [-3.165, -0.032, 9.869], [-4.727, 2.719, 9.882], [-3.148, 1.793, 10.521], [-4.718, 4.549, 10.565], [-1.581, 4.526, 10.556], [-6.32, 1.8, 10.546], [-1.574, -0.93, 10.555], [-4.748, -0.931, 10.559], [-6.279, -3.661, 10.577], [-5.002, 2.206, 13.064], [-2.464, 0.301, 13.037], [-1.606, 6.599, 13.021], [-4.508, 5.301, 13.146], [-2.018, 3.561, 13.123], [-5.338, -0.914, 13.193], [-5.937, -3.91, 13.206], [-3.098, 2.061, 15.56], [-5.618, 3.932, 15.606], [-3.516, -1.086, 15.618], [-6.021, 0.83, 15.594], [-2.677, 5.191, 15.618], [-6.524, -2.239, 15.665], [-0.654, 0.061, 15.618], [-3.789, 3.754, 18.042], [-7.154, -0.584, 18.133], [-1.738, -1.329, 18.128], [-4.143, 0.638, 18.068], [-6.666, 2.462, 18.083], [-1.224, 1.724, 18.13], [-4.674, -2.483, 18.096], [-3.067, 2.185, 20.487], [-6.512, -2.234, 20.618], [-2.743, 5.188, 20.571], [-3.533, -1.038, 20.588], [-5.881, 0.799, 20.538], [-0.589, 0.04, 20.62], [-5.684, 3.941, 20.473]]}}, {"contact_face": "(0001)", "contact_strains_percent": [-6.5, -6.5], "area_angstrom2": 60.0, "formula": "Al28Cd54Ga35N63", "electron_barrier_eV": 1.38, "hole_barrier_eV": 2.8, "interface_energy_J_per_m2": 0.9, "rough_electron_barrier_at_the_opposite_face_eV": 2.89, "k_mesh": [4, 4, 1], "largest_force_eV_per_angstrom": 0.088, "relaxation_settled": true, "thickest_mixed_layer_angstrom": 0.0, "contact_atoms": 54, "contact_atoms_over_3.6_angstrom_from_the_semiconductors": 40, "structure_from_the_learned_potential": {"lattice_angstrom": [[-1.573, 8.172, 0.0], [-6.291, -5.448, 0.0], [2.996, -1.185, 43.782]], "species": ["Cd", "Cd", "Cd", "Cd", "Cd", "Cd", "Cd", "Cd", "Cd", "Cd", "Cd", "Cd", "Cd", "Cd", "Cd", "Cd", "Cd", "Cd", "N", "N", "N", "N", "N", "N", "N", "Ga", "Ga", "Ga", "Ga", "Ga", "Ga", "Ga", "N", "N", "N", "N", "N", "N", "N", "Al", "Al", "Al", "Al", "Al", "Al", "Al", "N", "N", "N", "N", "N", "N", "N", "Ga", "Ga", "Ga", "Ga", "Ga", "Ga", "Ga", "N", "N", "N", "N", "N", "N", "N", "Al", "Al", "Al", "Al", "Al", "Al", "Al", "N", "N", "N", "N", "N", "N", "N", "Ga", "Ga", "Ga", "Ga", "Ga", "Ga", "Ga", "N", "N", "N", "N", "N", "N", "N", "Al", "Al", "Al", "Al", "Al", "Al", "Al", "N", "N", "N", "N", "N", "N", "N", "Ga", "Ga", "Ga", "Ga", "Ga", "Ga", "Ga", "Al", "N", "N", "N", "N", "N", "N", "N", "Al", "Al", "Al", "Al", "Al", "Al", "N", "N", "N", "N", "N", "Ga", "Ga", "N", "Ga", "N", "Ga", "Ga", "Ga", "Ga", "Cd", "Cd", "Cd", "Cd", "Cd", "Cd", "Cd", "Cd", "Cd", "Cd", "Cd", "Cd", "Cd", "Cd", "Cd", "Cd", "Cd", "Cd", "Cd", "Cd", "Cd", "Cd", "Cd", "Cd", "Cd", "Cd", "Cd", "Cd", "Cd", "Cd", "Cd", "Cd", "Cd", "Cd", "Cd", "Cd"], "cartesian_positions_angstrom": [[-2.559, 5.354, -17.182], [-3.384, -0.092, -17.191], [-4.574, 3.287, -17.165], [-5.259, -2.187, -17.145], [-1.488, 2.05, -17.09], [-6.238, 1.015, -16.629], [-1.11, -0.539, -15.24], [-6.617, 3.663, -15.073], [-3.175, -2.41, -15.066], [-0.994, 4.205, -14.993], [-3.394, 1.84, -14.907], [-3.074, 5.446, -12.719], [-3.183, -0.059, -12.722], [-6.237, 0.028, -12.694], [-1.593, 2.678, -12.682], [-4.777, -2.686, -12.691], [-4.796, 2.714, -12.669], [-7.859, 2.708, -12.652], [-3.14, 5.443, -10.508], [-3.146, -0.009, -10.502], [-1.576, 2.718, -10.489], [-4.725, -2.722, -10.492], [-4.724, 2.727, -10.481], [-6.288, 0.004, -10.476], [-0.001, -0.003, -10.473], [-1.57, 4.538, -9.858], [-4.717, 4.545, -9.864], [-1.578, -0.914, -9.858], [-3.149, 1.808, -9.861], [-4.718, -0.907, -9.85], [-6.292, -3.632, -9.848], [-6.291, 1.813, -9.838], [-4.717, 4.541, -7.893], [-1.573, -0.911, -7.889], [-1.574, 4.537, -7.888], [-3.147, 1.813, -7.89], [-6.29, -3.632, -7.884], [-4.717, -0.91, -7.884], [-6.292, 1.815, -7.876], [-6.292, -0.003, -7.323], [-1.574, 2.722, -7.325], [-4.718, 2.724, -7.326], [-3.145, 5.446, -7.324], [-3.145, -0.002, -7.324], [-4.716, -2.725, -7.323], [-0.002, -0.0, -7.323], [-4.719, -2.726, -5.429], [-6.291, -0.002, -5.43], [-3.148, 0.002, -5.43], [-4.719, 2.723, -5.431], [-0.003, -0.001, -5.429], [-1.573, 2.725, -5.43], [-3.147, 5.448, -5.43], [-6.293, -3.633, -4.764], [-1.574, 4.541, -4.764], [-4.718, -0.909, -4.764], [-6.292, 1.816, -4.765], [-1.575, -0.908, -4.764], [-3.146, 1.817, -4.764], [-4.718, 4.539, -4.764], [-6.291, -3.632, -2.798], [-1.573, 4.54, -2.798], [-4.718, -0.908, -2.798], [-6.291, 1.816, -2.798], [-1.573, -0.908, -2.798], [-3.145, 1.816, -2.798], [-4.718, 4.54, -2.798], [-4.718, -2.724, -2.226], [-6.291, 0.0, -2.226], [-3.145, 0.0, -2.226], [-4.718, 2.724, -2.226], [0.0, 0.0, -2.226], [-1.573, 2.724, -2.226], [-3.145, 5.448, -2.226], [-4.718, -2.724, -0.334], [-6.291, 0.0, -0.334], [-3.145, 0.0, -0.334], [-4.718, 2.724, -0.334], [0.0, 0.0, -0.334], [-1.573, 2.724, -0.334], [-3.145, 5.448, -0.334], [-6.291, -3.632, 0.334], [-1.573, 4.54, 0.334], [-4.718, -0.908, 0.334], [-6.291, 1.816, 0.334], [-1.573, -0.908, 0.334], [-3.145, 1.816, 0.334], [-4.718, 4.54, 0.334], [-6.291, -3.632, 2.3], [-1.573, 4.54, 2.3], [-4.718, -0.908, 2.3], [-6.291, 1.816, 2.3], [-1.573, -0.908, 2.3], [-3.145, 1.816, 2.3], [-4.718, 4.54, 2.3], [-4.718, -2.724, 2.872], [-6.291, 0.0, 2.872], [-3.145, 0.0, 2.872], [-4.718, 2.724, 2.872], [0.0, 0.0, 2.872], [-1.573, 2.724, 2.872], [-3.145, 5.448, 2.872], [-4.732, -2.718, 4.777], [-6.294, 0.001, 4.774], [-3.15, 0.01, 4.776], [-4.721, 2.727, 4.778], [-0.005, 0.009, 4.775], [-1.569, 2.733, 4.772], [-3.146, 5.453, 4.775], [-6.296, -3.627, 5.435], [-1.578, 4.545, 5.424], [-4.719, -0.908, 5.422], [-6.296, 1.821, 5.424], [-1.575, -0.901, 5.417], [-3.142, 1.826, 5.42], [-4.728, 4.549, 5.415], [-4.716, -2.722, 7.962], [-1.57, -0.902, 7.394], [-3.15, 1.823, 7.403], [-1.571, 4.527, 7.396], [-6.305, 1.808, 7.408], [-4.721, 4.546, 7.39], [-4.71, -0.91, 7.403], [-6.289, -3.63, 7.42], [-1.576, 2.722, 7.974], [-3.14, 0.006, 7.949], [-6.292, -0.01, 7.946], [-4.732, 2.724, 7.944], [-3.139, 5.45, 7.934], [-1.577, 8.174, 7.971], [-3.132, 0.0, 9.856], [-1.581, 2.733, 9.903], [-4.732, 2.721, 9.845], [-3.145, 5.458, 9.832], [-6.283, -0.008, 9.844], [-4.712, -0.896, 10.545], [-6.291, -3.619, 10.575], [-1.578, 8.179, 9.907], [-4.693, 4.535, 10.522], [-4.698, -2.727, 9.889], [-1.577, 4.56, 10.538], [-6.287, 1.795, 10.53], [-3.168, 1.814, 10.535], [-1.58, -0.918, 10.529], [-5.664, -2.025, 13.129], [-3.553, 3.791, 13.0], [-4.582, 0.862, 13.016], [-7.617, 0.395, 13.049], [-4.194, 6.72, 13.185], [-6.576, 3.206, 13.202], [-1.597, 1.339, 13.214], [-5.43, 4.973, 15.277], [-5.597, -0.047, 15.62], [-2.283, 6.65, 15.655], [-1.496, 3.684, 15.307], [-3.864, 2.166, 15.58], [-6.347, 2.803, 17.18], [-5.564, -2.481, 17.712], [-3.15, -0.942, 17.169], [-1.224, 1.124, 16.696], [-6.984, 0.156, 18.311], [-3.485, 4.497, 17.553], [-4.999, 4.084, 20.051], [-7.289, 2.469, 20.095], [-4.017, 1.495, 18.654], [-3.086, 6.073, 20.387], [-6.854, -0.22, 21.755], [-4.316, -1.067, 20.042], [-1.647, 3.072, 19.418], [-5.838, -3.133, 21.504], [-2.115, 0.689, 21.132], [-3.55, -4.206, 24.078], [0.067, 0.161, 23.512], [-4.858, 1.699, 21.958], [-1.418, -2.198, 24.002], [0.374, 6.329, 24.682], [-4.115, -1.293, 23.143], [-2.805, 3.579, 22.259], [-0.532, 3.111, 24.157], [-2.83, 1.031, 24.254]]}, "structure_relaxed_in_r2scan": {"lattice_angstrom": [[-1.573, 8.172, 0.0], [-6.291, -5.448, 0.0], [3.025, -1.254, 43.769]], "species": ["Cd", "Cd", "Cd", "Cd", "Cd", "Cd", "Cd", "Cd", "Cd", "Cd", "Cd", "Cd", "Cd", "Cd", "Cd", "Cd", "Cd", "Cd", "N", "N", "N", "N", "N", "N", "N", "Ga", "Ga", "Ga", "Ga", "Ga", "Ga", "Ga", "N", "N", "N", "N", "N", "N", "N", "Al", "Al", "Al", "Al", "Al", "Al", "Al", "N", "N", "N", "N", "N", "N", "N", "Ga", "Ga", "Ga", "Ga", "Ga", "Ga", "Ga", "N", "N", "N", "N", "N", "N", "N", "Al", "Al", "Al", "Al", "Al", "Al", "Al", "N", "N", "N", "N", "N", "N", "N", "Ga", "Ga", "Ga", "Ga", "Ga", "Ga", "Ga", "N", "N", "N", "N", "N", "N", "N", "Al", "Al", "Al", "Al", "Al", "Al", "Al", "N", "N", "N", "N", "N", "N", "N", "Ga", "Ga", "Ga", "Ga", "Ga", "Ga", "Ga", "Al", "N", "N", "N", "N", "N", "N", "N", "Al", "Al", "Al", "Al", "Al", "Al", "N", "N", "N", "N", "N", "Ga", "Ga", "N", "Ga", "N", "Ga", "Ga", "Ga", "Ga", "Cd", "Cd", "Cd", "Cd", "Cd", "Cd", "Cd", "Cd", "Cd", "Cd", "Cd", "Cd", "Cd", "Cd", "Cd", "Cd", "Cd", "Cd", "Cd", "Cd", "Cd", "Cd", "Cd", "Cd", "Cd", "Cd", "Cd", "Cd", "Cd", "Cd", "Cd", "Cd", "Cd", "Cd", "Cd", "Cd"], "cartesian_positions_angstrom": [[-2.548, 5.402, -17.175], [-3.32, -0.144, -17.214], [-4.608, 3.345, -17.143], [-5.233, -2.215, -17.154], [-1.452, 2.031, -17.107], [-6.187, 0.985, -16.679], [-1.099, -0.503, -15.208], [-6.514, 3.603, -14.994], [-3.192, -2.351, -15.063], [-0.944, 4.189, -15.021], [-3.343, 1.873, -14.919], [-3.059, 5.472, -12.703], [-3.181, -0.007, -12.714], [-6.234, -0.003, -12.698], [-1.63, 2.719, -12.672], [-4.748, -2.672, -12.675], [-4.821, 2.663, -12.651], [-7.835, 2.735, -12.626], [-3.144, 5.446, -10.498], [-3.147, -0.003, -10.497], [-1.576, 2.722, -10.483], [-4.724, -2.721, -10.485], [-4.721, 2.725, -10.468], [-6.292, 0.004, -10.474], [-0.004, -0.001, -10.46], [-1.571, 4.542, -9.858], [-4.718, 4.543, -9.864], [-1.584, -0.912, -9.857], [-3.148, 1.811, -9.857], [-4.721, -0.903, -9.855], [-6.294, -3.626, -9.849], [-6.291, 1.81, -9.84], [-4.718, 4.541, -7.887], [-1.575, -0.91, -7.884], [-1.575, 4.539, -7.883], [-3.146, 1.814, -7.883], [-6.291, -3.631, -7.88], [-4.717, -0.909, -7.881], [-6.292, 1.816, -7.873], [-6.292, -0.002, -7.318], [-1.574, 2.724, -7.318], [-4.718, 2.725, -7.32], [-3.146, 5.447, -7.319], [-3.146, -0.001, -7.317], [-4.717, -2.724, -7.318], [-0.002, -0.0, -7.317], [-4.718, -2.725, -5.419], [-6.291, -0.001, -5.419], [-3.146, -0.0, -5.418], [-4.717, 2.724, -5.42], [-0.001, -0.0, -5.418], [-1.573, 2.724, -5.419], [-3.146, 5.448, -5.419], [-6.291, -3.632, -4.764], [-1.573, 4.54, -4.764], [-4.718, -0.909, -4.764], [-6.291, 1.816, -4.765], [-1.573, -0.908, -4.763], [-3.146, 1.816, -4.764], [-4.718, 4.54, -4.764], [-6.291, -3.632, -2.798], [-1.573, 4.54, -2.798], [-4.718, -0.908, -2.798], [-6.291, 1.816, -2.798], [-1.573, -0.908, -2.798], [-3.145, 1.816, -2.798], [-4.718, 4.54, -2.798], [-4.718, -2.724, -2.226], [-6.291, 0.0, -2.226], [-3.145, 0.0, -2.226], [-4.718, 2.724, -2.226], [0.0, 0.0, -2.226], [-1.573, 2.724, -2.226], [-3.145, 5.448, -2.226], [-4.718, -2.724, -0.334], [-6.291, 0.0, -0.334], [-3.145, 0.0, -0.334], [-4.718, 2.724, -0.334], [0.0, 0.0, -0.334], [-1.573, 2.724, -0.334], [-3.145, 5.448, -0.334], [-6.291, -3.632, 0.334], [-1.573, 4.54, 0.334], [-4.718, -0.908, 0.334], [-6.291, 1.816, 0.334], [-1.573, -0.908, 0.334], [-3.145, 1.816, 0.334], [-4.718, 4.54, 0.334], [-6.291, -3.632, 2.3], [-1.573, 4.54, 2.3], [-4.718, -0.908, 2.3], [-6.291, 1.816, 2.3], [-1.573, -0.908, 2.3], [-3.145, 1.816, 2.3], [-4.718, 4.54, 2.3], [-4.718, -2.724, 2.872], [-6.291, 0.0, 2.872], [-3.145, 0.0, 2.872], [-4.718, 2.724, 2.872], [0.0, 0.0, 2.872], [-1.573, 2.724, 2.872], [-3.145, 5.448, 2.872], [-4.728, -2.726, 4.774], [-6.296, -0.001, 4.774], [-3.152, -0.001, 4.773], [-4.724, 2.723, 4.774], [-0.007, 0.004, 4.773], [-1.577, 2.721, 4.774], [-3.152, 5.448, 4.774], [-6.298, -3.632, 5.435], [-1.579, 4.537, 5.421], [-4.724, -0.911, 5.424], [-6.301, 1.816, 5.421], [-1.578, -0.905, 5.422], [-3.15, 1.815, 5.425], [-4.727, 4.54, 5.421], [-4.727, -2.726, 7.974], [-1.586, -0.903, 7.392], [-3.156, 1.817, 7.399], [-1.586, 4.537, 7.39], [-6.313, 1.816, 7.391], [-4.736, 4.539, 7.391], [-4.729, -0.915, 7.397], [-6.305, -3.631, 7.419], [-1.591, 2.73, 7.971], [-3.161, -0.0, 7.958], [-6.302, -0.002, 7.944], [-4.738, 2.72, 7.945], [-3.161, 5.45, 7.939], [-1.591, 8.169, 7.97], [-3.168, 0.0, 9.859], [-1.6, 2.745, 9.892], [-4.754, 2.712, 9.835], [-3.166, 5.457, 9.823], [-6.298, 0.0, 9.835], [-4.742, -0.902, 10.568], [-6.318, -3.63, 10.554], [-1.603, 8.168, 9.893], [-4.706, 4.521, 10.551], [-4.725, -2.736, 9.898], [-1.593, 4.58, 10.542], [-6.309, 1.804, 10.542], [-3.186, 1.818, 10.556], [-1.613, -0.918, 10.55], [-5.488, -2.016, 13.163], [-3.609, 3.831, 12.952], [-4.444, 0.828, 12.977], [-7.5, 0.292, 13.013], [-3.968, 6.769, 13.222], [-6.542, 3.1, 13.271], [-1.503, 1.448, 13.096], [-5.359, 5.006, 15.257], [-5.599, 0.046, 15.589], [-2.192, 6.756, 15.666], [-1.424, 3.66, 15.249], [-3.873, 2.241, 15.528], [-6.338, 2.899, 17.244], [-5.541, -2.408, 17.651], [-3.145, -0.935, 17.129], [-1.282, 1.182, 16.944], [-7.037, 0.205, 18.205], [-3.431, 4.46, 17.518], [-5.074, 4.093, 19.971], [-7.261, 2.379, 20.229], [-3.918, 1.511, 18.635], [-3.053, 5.988, 20.22], [-6.941, -0.183, 21.908], [-4.339, -1.04, 20.067], [-1.545, 3.099, 19.493], [-5.846, -3.174, 21.556], [-2.093, 0.593, 21.184], [-3.533, -4.229, 24.02], [0.041, 0.191, 23.651], [-4.843, 1.636, 21.929], [-1.451, -2.206, 23.962], [0.468, 6.338, 24.695], [-4.154, -1.336, 23.179], [-2.857, 3.561, 22.162], [-0.64, 3.186, 24.162], [-2.804, 0.994, 24.261]]}}], "notes_on_the_results": {"notes": ["in cells 1 and 4 the thin contact has sheared, changed its structure or lost its order, as most atoms in its middle have left its crystal's sites, and the interface energy includes what that gained"]}, "run_times": ["structure search with the learned potential PET-MAD, 4 runs (72 to 180 atoms): 253 to 780 s each on 16 vCPUs (AMD EPYC, Intel Xeon).", "r²SCAN relaxation in our DFT code, 4 runs (72 to 180 atoms): 103 to 326 s each on 16 vCPUs (AMD EPYC).", "r²SCAN single point in our DFT code (92 atoms): 712 s on 16 vCPUs (Intel Xeon).", "r²SCAN single point in our DFT code, 3 runs (72 to 180 atoms): 86 to 289 s each on 16 vCPUs (AMD EPYC)."]}